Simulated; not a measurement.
{"pair": "Zn–W", "atomic_numbers": [30, 74], "series": ["Short-range repulsion between Zn and another atom", "Short-range repulsion between W and another atom"], "about": "The energy of two neutral atoms as they're pushed together, over that of the separate atoms in the same method. It sets how an ion scatters and slows in plasma etching, sputtering and implantation. Each value is that of the lowest electronic state found with the nuclei at rest. A real collision can be too fast to stay in that state, and can eject electrons, and in a solid the neighbours change the last few eV.", "method": "All-electron calculations in PySCF, spin-unrestricted, with scalar relativity (spin-free X2C), Gaussian nuclei, density fitting and no spin–orbit coupling. The basis is Dyall's uncontracted all-electron triple-zeta one, to which we added even-tempered diffuse functions, and d and f functions in its gaps. It has no counterpoise correction. Of the functionals, r²SCAN is the main one, and only ωB97M-V has a term for dispersion.", "search": "At each distance r²SCAN searched the spins and the numbers of filled σ, π, δ and φ orbitals, in the like double-zeta basis, with real orbitals and the symmetry C2v. It moved one electron at a time, tried the neighbouring distances' configurations and orbitals, and tried opposite spins on the two atoms. The other methods ranked up to twelve of its configurations within 2 eV of its lowest, in that basis. Its own lowest few and each of theirs were then run in the triple-zeta basis, where each method gives its lowest. They all start from r²SCAN's orbitals, so they can miss a state that it puts higher or lacks, as where Hartree–Fock would part the two spins further, or slide into another of the same symmetry. No solution's stability was tested, so one may be a saddle point, and too high. For each free atom, up to eight within 2 eV were run in every method. A d-block atom was also run from every high-spin filling of its s and d orbitals, and of their hybrids. Under about 100 eV, Hartree–Fock then made a like search of its own for the pair, and gives the lower of its two results. MP2 and CCSD(T) weren't run on that search's states.", "correlated_methods": "CCSD(T) is unrestricted MP2 in the triple-zeta basis, plus the difference between CCSD(T) and MP2 in the double-zeta one, without its highest empty orbitals. For the pair it's the lowest over the configurations that are lowest in r²SCAN, ωB97M-V or MP2. A run with an amplitude over 0.6 has broken down, and isn't counted, for the pair or for an atom. CCSD(T) also needs the same Hartree–Fock determinant in both bases. So under 100 eV it isn't given where a jump in the difference between their MP2 correlation energies suggests otherwise, as at about 0.2% of points. MP2 and CCSD(T) correlate the outer 38 of the 104 electrons, and are given only at distances where a gap still lies between those and the rest. In MP2 tests of four heavy pairs that freeze shallow shells, that raised the repulsion by up to 4% at 20 to 110 eV, and by up to 16% at a few eV.", "formulas": "ZBL, Kr–C and Molière aren't calculations of this pair. They're the general screened Coulomb formulas that simulators of sputtering and implantation use, with the last two on Firsov's screening length, as in SDTrimSP's manual (Mutzke et al., report IPP 2019-02).", "numerical_checks": "A sample of 89 pairs was searched again, about twice as widely. Atoms with open d shells are the hardest to search, and there is one such atom in 39 of those pairs, and two in 14. Of the sample's 1845 distances, the second search was over 0.05 eV lower at 5 (at worst by 0.08 eV, for Mg–La at 2.2 Å, or 4% of its energy of 2.11 eV), and the first at 4 (at worst by 0.12 eV, for Br–Zr at 2 Å, or 7.1% of its energy of -1.67 eV). At 24 test geometries of 12 pairs, a much finer grid, exact integrals on the same density, and dropping fewer nearly dependent functions each moved r²SCAN's repulsion by at most 0.004 eV, and at most 0.7%.", "lab_check": "This sort of pair hasn't been checked against measurements, which we have only for pairs of noble gases. Pairs of noble gases missed our check against 26 curves of 14 pairs, which were fitted to the scattering of fast beams between 1954 and 1974, and mostly come from one review (Leonas, Sov. Phys. Usp. 15, 266 (1973)). At the middles of those curves, from 0.4 to 78 eV, r²SCAN's closest approach is off by a mean 5.4% (the mark was 5%, the signed mean is +3.7% and the worst 13%), CCSD(T)'s by 5.4% and the ZBL formula's by 9.7%. In its changes between pairs, of a mean 0.61 Å, r²SCAN is off by 21% (the mark was a third), with the right sign in 219 of the 222 over 0.1 Å.", "doubts": ["All the methods lack spin–orbit coupling, which is strong in W. In rough tests of six pairs with W, Pt, Pb or Bi (smeared r²SCAN without spin, in the double-zeta basis), it raised the repulsion by 8 to 48% at 2 to 5 eV, and moved it by up to 5% near 35 eV, and by at most 0.6% over 200 eV. So the last few eV are probably too low, and the free atom's spin needn't be the real one's.", "Some of these results are doubtful; see the notes after them."], "free_atoms_in_r²SCAN": {"Zn": {"spin": 0, "highest_filled_level_eV": -6.22}, "W": {"spin": 6, "highest_filled_level_eV": -4.3}}, "energies_eV": [{"distance_Å": 0.35, "r²SCAN": 7797.1, "LDA": 7780.1, "PBE0": 7792.3, "ωB97M-V": 7795.9, "Hartree–Fock": 7796.1, "MP2": 7798.0, "CCSD(T)": 7797.7, "ZBL": 8633.2, "Kr–C": 7904.3, "Molière": 8922.9}, {"distance_Å": 0.4, "r²SCAN": 5257.5, "LDA": 5244.7, "PBE0": 5254.3, "ωB97M-V": 5257.1, "Hartree–Fock": 5256.7, "ZBL": 5960.5, "Kr–C": 5416.3, "Molière": 6394.0}, {"distance_Å": 0.45, "r²SCAN": 3676.6, "LDA": 3666.4, "PBE0": 3674.4, "ωB97M-V": 3676.7, "Hartree–Fock": 3676.5, "ZBL": 4231.1, "Kr–C": 3810.9, "Molière": 4680.3}, {"distance_Å": 0.5, "r²SCAN": 2639.8, "LDA": 2631.4, "PBE0": 2638.3, "ωB97M-V": 2640.3, "Hartree–Fock": 2640.7, "ZBL": 3072.0, "Kr–C": 2740.6, "Molière": 3479.9}, {"distance_Å": 0.6, "r²SCAN": 1406.1, "LDA": 1399.9, "PBE0": 1405.8, "ωB97M-V": 1407.4, "Hartree–Fock": 1409.3, "ZBL": 1706.6, "Kr–C": 1493.6, "Molière": 1988.6}, {"distance_Å": 0.7, "r²SCAN": 762.9, "LDA": 758.6, "PBE0": 762.9, "ωB97M-V": 763.8, "Hartree–Fock": 764.7, "ZBL": 999.4, "Kr–C": 858.3, "Molière": 1171.9}, {"distance_Å": 0.8, "r²SCAN": 435.3, "LDA": 432.0, "PBE0": 435.5, "ωB97M-V": 436.0, "Hartree–Fock": 437.2, "MP2": 433.4, "CCSD(T)": 434.1, "ZBL": 608.6, "Kr–C": 512.6, "Molière": 705.6}, {"distance_Å": 0.9, "r²SCAN": 260.6, "LDA": 257.6, "PBE0": 260.8, "ωB97M-V": 261.1, "Hartree–Fock": 262.9, "MP2": 258.6, "CCSD(T)": 259.5, "ZBL": 382.2, "Kr–C": 314.8, "Molière": 431.7}, {"distance_Å": 1.0, "r²SCAN": 160.9, "LDA": 158.3, "PBE0": 161.4, "ωB97M-V": 161.5, "Hartree–Fock": 164.0, "MP2": 159.3, "CCSD(T)": 160.4, "ZBL": 246.3, "Kr–C": 197.4, "Molière": 267.5}, {"distance_Å": 1.1, "r²SCAN": 101.2, "LDA": 98.72, "PBE0": 101.8, "ωB97M-V": 101.9, "Hartree–Fock": 105.1, "MP2": 99.88, "CCSD(T)": 101.0, "ZBL": 162.4, "Kr–C": 125.7, "Molière": 167.4}, {"distance_Å": 1.2, "r²SCAN": 64.45, "LDA": 62.19, "PBE0": 65.06, "ωB97M-V": 65.15, "Hartree–Fock": 68.79, "MP2": 63.72, "CCSD(T)": 64.49, "ZBL": 109.2, "Kr–C": 81.0, "Molière": 105.6}, {"distance_Å": 1.3, "r²SCAN": 41.73, "LDA": 39.69, "PBE0": 42.34, "ωB97M-V": 42.39, "Hartree–Fock": 46.01, "MP2": 41.25, "CCSD(T)": 41.93, "ZBL": 74.79, "Kr–C": 52.68, "Molière": 67.12}, {"distance_Å": 1.4, "r²SCAN": 27.33, "LDA": 25.67, "PBE0": 28.02, "ωB97M-V": 28.08, "Hartree–Fock": 31.57, "MP2": 27.16, "CCSD(T)": 27.74, "ZBL": 52.08, "Kr–C": 34.52, "Molière": 42.91}, {"distance_Å": 1.5, "r²SCAN": 18.07, "LDA": 16.57, "PBE0": 18.73, "ωB97M-V": 18.81, "Hartree–Fock": 21.62, "MP2": 18.08, "CCSD(T)": 18.53, "ZBL": 36.82, "Kr–C": 22.75, "Molière": 27.57}, {"distance_Å": 1.6, "r²SCAN": 12.01, "LDA": 10.65, "PBE0": 12.6, "ωB97M-V": 12.69, "Hartree–Fock": 14.92, "MP2": 12.16, "CCSD(T)": 12.54, "ZBL": 26.4, "Kr–C": 15.08, "Molière": 17.79}, {"distance_Å": 1.8, "r²SCAN": 4.974, "LDA": 4.074, "PBE0": 5.343, "ωB97M-V": 5.465, "Hartree–Fock": 7.174, "MP2": 4.951, "CCSD(T)": 5.269, "ZBL": 14.06, "Kr–C": 6.701, "Molière": 7.495}, {"distance_Å": 2.0, "r²SCAN": 1.573, "LDA": 0.86, "PBE0": 1.849, "ωB97M-V": 1.99, "Hartree–Fock": 3.374, "MP2": 1.563, "CCSD(T)": 1.807, "ZBL": 7.783, "Kr–C": 3.018, "Molière": 3.197}, {"distance_Å": 2.2, "r²SCAN": 0.049, "LDA": -0.513, "PBE0": 0.257, "ωB97M-V": 0.403, "Hartree–Fock": 1.503, "MP2": 0.068, "CCSD(T)": 0.245, "ZBL": 4.442, "Kr–C": 1.373, "Molière": 1.377}, {"distance_Å": 2.4, "r²SCAN": -0.551, "LDA": -0.994, "PBE0": -0.391, "ωB97M-V": -0.249, "Hartree–Fock": 0.608, "MP2": -0.482, "CCSD(T)": -0.371, "ZBL": 2.593, "Kr–C": 0.63, "Molière": 0.598}], "closest_approach": {"about": "The turning point of a head-on collision with that energy in the centre-of-mass frame, by interpolating each method's energies.", "values": [{"energy_eV": 1, "distance_Å": {"r²SCAN": 2.057, "LDA": 1.986, "PBE0": 2.086, "ωB97M-V": 2.104, "Hartree–Fock": 2.293, "MP2": 2.056, "CCSD(T)": 2.082, "ZBL": 2.77, "Kr–C": 2.281, "Molière": 2.277}, "formulas'_errors_in_%_of_r²SCAN's_distance": {"ZBL": 34.7, "Kr–C": 10.9, "Molière": 10.7}, "of_the_methods_but_Hartree–Fock": {"spread_in_%_of_r²SCAN's_distance": 5.7, "against_ZBL": "all stop the atoms closer together"}}, {"energy_eV": 3, "distance_Å": {"r²SCAN": 1.897, "LDA": 1.851, "PBE0": 1.916, "ωB97M-V": 1.925, "Hartree–Fock": 2.03, "MP2": 1.896, "CCSD(T)": 1.913, "ZBL": 2.345, "Kr–C": 2.001, "Molière": 2.015}, "formulas'_errors_in_%_of_r²SCAN's_distance": {"ZBL": 23.6, "Kr–C": 5.5, "Molière": 6.2}, "of_the_methods_but_Hartree–Fock": {"spread_in_%_of_r²SCAN's_distance": 3.9, "against_ZBL": "all stop the atoms closer together"}}, {"energy_eV": 10, "distance_Å": {"r²SCAN": 1.644, "LDA": 1.614, "PBE0": 1.656, "ωB97M-V": 1.659, "Hartree–Fock": 1.709, "MP2": 1.646, "CCSD(T)": 1.655, "ZBL": 1.914, "Kr–C": 1.701, "Molière": 1.733}, "formulas'_errors_in_%_of_r²SCAN's_distance": {"ZBL": 16.4, "Kr–C": 3.5, "Molière": 5.4}, "of_the_methods_but_Hartree–Fock": {"spread_in_%_of_r²SCAN's_distance": 2.7, "against_ZBL": "all stop the atoms closer together"}}, {"energy_eV": 30, "distance_Å": {"r²SCAN": 1.378, "LDA": 1.364, "PBE0": 1.383, "ωB97M-V": 1.384, "Hartree–Fock": 1.413, "MP2": 1.376, "CCSD(T)": 1.381, "ZBL": 1.561, "Kr–C": 1.434, "Molière": 1.481}, "formulas'_errors_in_%_of_r²SCAN's_distance": {"ZBL": 13.3, "Kr–C": 4.0, "Molière": 7.5}, "of_the_methods_but_Hartree–Fock": {"spread_in_%_of_r²SCAN's_distance": 1.4, "against_ZBL": "all stop the atoms closer together"}}, {"energy_eV": 100, "distance_Å": {"r²SCAN": 1.103, "LDA": 1.097, "PBE0": 1.104, "ωB97M-V": 1.104, "Hartree–Fock": 1.112, "MP2": 1.1, "CCSD(T)": 1.102, "ZBL": 1.223, "Kr–C": 1.152, "Molière": 1.212}, "formulas'_errors_in_%_of_r²SCAN's_distance": {"ZBL": 10.9, "Kr–C": 4.5, "Molière": 9.9}, "of_the_methods_but_Hartree–Fock": {"spread_in_%_of_r²SCAN's_distance": 0.6, "against_ZBL": "all stop the atoms closer together"}}, {"energy_eV": 300, "distance_Å": {"r²SCAN": 0.872, "LDA": 0.87, "PBE0": 0.872, "ωB97M-V": 0.872, "Hartree–Fock": 0.873, "MP2": 0.871, "CCSD(T)": 0.871, "ZBL": 0.954, "Kr–C": 0.91, "Molière": 0.976}, "formulas'_errors_in_%_of_r²SCAN's_distance": {"ZBL": 9.5, "Kr–C": 4.4, "Molière": 11.9}, "of_the_methods_but_Hartree–Fock": {"spread_in_%_of_r²SCAN's_distance": 0.3, "against_ZBL": "all stop the atoms closer together"}}, {"energy_eV": 1000, "distance_Å": {"r²SCAN": 0.655, "LDA": 0.654, "PBE0": 0.655, "ωB97M-V": 0.655, "Hartree–Fock": 0.655, "ZBL": 0.7, "Kr–C": 0.672, "Molière": 0.731}, "formulas'_errors_in_%_of_r²SCAN's_distance": {"ZBL": 6.9, "Kr–C": 2.5, "Molière": 11.6}, "of_the_methods_but_Hartree–Fock": {"spread_in_%_of_r²SCAN's_distance": 0.2, "against_ZBL": "all stop the atoms closer together"}}, {"energy_eV": 3000, "distance_Å": {"r²SCAN": 0.4805, "LDA": 0.48, "PBE0": 0.4804, "ωB97M-V": 0.4805, "Hartree–Fock": 0.4805, "ZBL": 0.504, "Kr–C": 0.486, "Molière": 0.526}, "formulas'_errors_in_%_of_r²SCAN's_distance": {"ZBL": 4.9, "Kr–C": 1.1, "Molière": 9.4}, "of_the_methods_but_Hartree–Fock": {"spread_in_%_of_r²SCAN's_distance": 0.1, "against_ZBL": "all stop the atoms closer together"}}]}, "momentum_transfer_cross_section": {"about": "The classical scattering integral of 1 − cos θ over the impact area, at that energy in the centre-of-mass frame, by our own quadrature. A calculated curve counts only where it's positive, so the pair's attraction is left out. The nuclear stopping is the energy that the moving atom loses to one at rest, integrated over the impact area, and so is that area times half its loss in a head-on collision. It's for the elements' mean masses, and leaves out electronic stopping.", "values": [{"energy_eV": 100, "area_Å²": {"r²SCAN": 4.38, "LDA": 4.33, "PBE0": 4.4, "ωB97M-V": 4.4, "MP2": 4.36, "CCSD(T)": 4.38, "ZBL": 5.43, "Kr–C": 4.76, "Molière": 5.2}, "formulas'_errors_in_%_of_r²SCAN's_area": {"ZBL": 23.9, "Kr–C": 8.5, "Molière": 18.6}, "nuclear_stopping": {"Zn on W": {"energy_in_the_laboratory_eV": 136, "eV_Å²": {"r²SCAN": 230.0, "ZBL": 285.0}}, "W on Zn": {"energy_in_the_laboratory_eV": 381, "eV_Å²": {"r²SCAN": 647.0, "ZBL": 801.0}}}}, {"energy_eV": 300, "area_Å²": {"r²SCAN": 2.8, "LDA": 2.79, "PBE0": 2.8, "ωB97M-V": 2.8, "MP2": 2.79, "CCSD(T)": 2.79, "ZBL": 3.38, "Kr–C": 3.06, "Molière": 3.46}, "formulas'_errors_in_%_of_r²SCAN's_area": {"ZBL": 20.6, "Kr–C": 9.1, "Molière": 23.7}, "nuclear_stopping": {"Zn on W": {"energy_in_the_laboratory_eV": 407, "eV_Å²": {"r²SCAN": 441.0, "ZBL": 532.0}}, "W on Zn": {"energy_in_the_laboratory_eV": 1144, "eV_Å²": {"r²SCAN": 1240.0, "ZBL": 1490.0}}}}, {"energy_eV": 1000, "area_Å²": {"r²SCAN": 1.61, "LDA": 1.6, "PBE0": 1.61, "ωB97M-V": 1.61, "ZBL": 1.88, "Kr–C": 1.73, "Molière": 2.03}, "formulas'_errors_in_%_of_r²SCAN's_area": {"ZBL": 16.7, "Kr–C": 7.2, "Molière": 26.0}, "nuclear_stopping": {"Zn on W": {"energy_in_the_laboratory_eV": 1356, "eV_Å²": {"r²SCAN": 844.0, "ZBL": 985.0}}, "W on Zn": {"energy_in_the_laboratory_eV": 3812, "eV_Å²": {"r²SCAN": 2370.0, "ZBL": 2770.0}}}}, {"energy_eV": 3000, "area_Å²": {"r²SCAN": 0.91, "LDA": 0.908, "PBE0": 0.909, "ωB97M-V": 0.91, "ZBL": 1.01, "Kr–C": 0.938, "Molière": 1.11}, "formulas'_errors_in_%_of_r²SCAN's_area": {"ZBL": 11.3, "Kr–C": 3.2, "Molière": 22.2}, "nuclear_stopping": {"Zn on W": {"energy_in_the_laboratory_eV": 4067, "eV_Å²": {"r²SCAN": 1430.0, "ZBL": 1590.0}}, "W on Zn": {"energy_in_the_laboratory_eV": 11436, "eV_Å²": {"r²SCAN": 4030.0, "ZBL": 4480.0}}}}]}, "electronic_states": {"about": "In r²SCAN. The screening is the energy as a share of the bare nuclei's repulsion. The spin is the excess of electrons with one spin over those with the other, or 2S. Where S² is well over S(S + 1), the determinant mixes several spin states, and its spin needn't be the true ground state's. Other methods' spins are given where their lowest configuration's differs. A dipole is positive if the second atom's end is. The next configuration's energy is over the lowest's, and is given only where one that was run lies within 1 eV. It has to differ in its numbers of σ, π, δ or φ electrons, or of doubly filled orbitals.", "values": [{"distance_Å": 0.35, "screening": 0.0854, "electrons": "36 σ, 44 π, 20 δ, 4 φ", "spin": 0, "S²": 0.0, "highest_filled_level_eV": -5.64, "dipole_D": -0.66, "spin_in_other_methods": {"Hartree–Fock": 2}, "next_configuration_eV": 0.25, "starts_tried": 9}, {"distance_Å": 0.4, "screening": 0.0658, "electrons": "36 σ, 44 π, 20 δ, 4 φ", "spin": 0, "S²": 0.0, "highest_filled_level_eV": -6.56, "dipole_D": 1.54, "starts_tried": 7}, {"distance_Å": 0.45, "screening": 0.0518, "electrons": "36 σ, 44 π, 20 δ, 4 φ", "spin": 0, "S²": 0.0, "highest_filled_level_eV": -5.87, "dipole_D": 2.84, "starts_tried": 8}, {"distance_Å": 0.5, "screening": 0.0413, "electrons": "36 σ, 44 π, 20 δ, 4 φ", "spin": 0, "S²": 0.0, "highest_filled_level_eV": -5.22, "dipole_D": 3.26, "next_configuration_eV": 0.82, "starts_tried": 8}, {"distance_Å": 0.6, "screening": 0.0264, "electrons": "38 σ, 42 π, 20 δ, 4 φ", "spin": 2, "S²": 2.05, "highest_filled_level_eV": -4.17, "dipole_D": 5.45, "spin_in_other_methods": {"Hartree–Fock": 4}, "next_configuration_eV": 0.16, "starts_tried": 19}, {"distance_Å": 0.7, "screening": 0.0167, "electrons": "38 σ, 42 π, 20 δ, 4 φ", "spin": 2, "S²": 2.02, "highest_filled_level_eV": -4.86, "dipole_D": 3.59, "starts_tried": 22}, {"distance_Å": 0.8, "screening": 0.0109, "electrons": "38 σ, 42 π, 20 δ, 4 φ", "spin": 2, "S²": 2.02, "highest_filled_level_eV": -4.21, "dipole_D": 3.43, "next_configuration_eV": 0.5, "starts_tried": 18}, {"distance_Å": 0.9, "screening": 0.00734, "electrons": "38 σ, 42 π, 20 δ, 4 φ", "spin": 2, "S²": 2.02, "highest_filled_level_eV": -3.86, "dipole_D": 3.46, "spin_in_other_methods": {"Hartree–Fock": 4}, "next_configuration_eV": 0.06, "starts_tried": 22}, {"distance_Å": 1.0, "screening": 0.00503, "electrons": "38 σ, 43 π, 19 δ, 4 φ", "spin": 2, "S²": 2.02, "highest_filled_level_eV": -4.02, "dipole_D": 4.24, "spin_in_other_methods": {"Hartree–Fock": 4}, "next_configuration_eV": 0.08, "starts_tried": 28}, {"distance_Å": 1.1, "screening": 0.00348, "electrons": "38 σ, 44 π, 18 δ, 4 φ", "spin": 2, "S²": 2.1, "highest_filled_level_eV": -4.34, "dipole_D": 4.29, "spin_in_other_methods": {"Hartree–Fock": 4}, "next_configuration_eV": 0.06, "starts_tried": 26}, {"distance_Å": 1.2, "screening": 0.00242, "electrons": "38 σ, 44 π, 18 δ, 4 φ", "spin": 2, "S²": 2.13, "highest_filled_level_eV": -4.29, "dipole_D": 3.85, "spin_in_other_methods": {"Hartree–Fock": 4, "MP2": 4}, "next_configuration_eV": 0.12, "starts_tried": 23}, {"distance_Å": 1.3, "screening": 0.0017, "electrons": "39 σ, 43 π, 18 δ, 4 φ", "spin": 4, "S²": 6.04, "highest_filled_level_eV": -4.6, "dipole_D": 2.62, "spin_in_other_methods": {"LDA": 2, "PBE0": 2, "ωB97M-V": 2, "CCSD(T)": 2}, "next_configuration_eV": 0.02, "starts_tried": 20}, {"distance_Å": 1.4, "screening": 0.0012, "electrons": "39 σ, 43 π, 18 δ, 4 φ", "spin": 4, "S²": 6.04, "highest_filled_level_eV": -4.37, "dipole_D": 2.46, "next_configuration_eV": 0.24, "starts_tried": 22}, {"distance_Å": 1.5, "screening": 0.000848, "electrons": "39 σ, 43 π, 18 δ, 4 φ", "spin": 4, "S²": 6.04, "highest_filled_level_eV": -4.13, "dipole_D": 2.2, "spin_in_other_methods": {"Hartree–Fock": 6}, "next_configuration_eV": 0.51, "starts_tried": 16}, {"distance_Å": 1.6, "screening": 0.000601, "electrons": "39 σ, 43 π, 18 δ, 4 φ", "spin": 4, "S²": 6.05, "highest_filled_level_eV": -3.91, "dipole_D": 1.88, "spin_in_other_methods": {"Hartree–Fock": 6, "MP2": 6}, "next_configuration_eV": 0.28, "starts_tried": 21}, {"distance_Å": 1.8, "screening": 0.00028, "electrons": "40 σ, 42 π, 18 δ, 4 φ", "spin": 6, "S²": 12.01, "highest_filled_level_eV": -4.13, "dipole_D": 0.72, "next_configuration_eV": 0.35, "starts_tried": 21}, {"distance_Å": 2.0, "screening": 9.84e-05, "electrons": "40 σ, 42 π, 18 δ, 4 φ", "spin": 6, "S²": 12.01, "highest_filled_level_eV": -4.25, "dipole_D": 0.78, "next_configuration_eV": 0.84, "starts_tried": 17}, {"distance_Å": 2.2, "screening": 3.4e-06, "electrons": "40 σ, 42 π, 18 δ, 4 φ", "spin": 6, "S²": 12.02, "highest_filled_level_eV": -4.33, "dipole_D": 0.72, "starts_tried": 17}, {"distance_Å": 2.4, "screening": -4.14e-05, "electrons": "40 σ, 42 π, 18 δ, 4 φ", "spin": 6, "S²": 12.02, "highest_filled_level_eV": -4.37, "dipole_D": 0.6, "starts_tried": 17}]}, "convergence_with_the_basis": [{"distance_Å": 0.5, "r²SCAN_eV": {"double_zeta": 2676.2, "triple_zeta": 2639.8, "quadruple_zeta": 2634.2}, "triple_over_quadruple_in_%": 0.2}, {"distance_Å": 0.9, "r²SCAN_eV": {"double_zeta": 265.2, "triple_zeta": 260.6, "quadruple_zeta": 259.7}, "triple_over_quadruple_in_%": 0.3}, {"distance_Å": 1.4, "r²SCAN_eV": {"double_zeta": 27.76, "triple_zeta": 27.33, "quadruple_zeta": 27.18}, "triple_over_quadruple_in_%": 0.5}, {"distance_Å": 1.8, "r²SCAN_eV": {"double_zeta": 5.078, "triple_zeta": 4.974, "quadruple_zeta": 4.952}, "triple_over_quadruple_in_%": 0.4}], "against_VASP": {"about": "How close VASP's PAW files can come. These are other runs than those above: r²SCAN without spin and with Fermi smearing of 0.3 eV, for the pair and its atoms, so that both codes treat spin and occupations alike. The values are free energies. VASP had its PBE-made files, a cubic box of 11 Å and the stated cutoff. Its error is against PySCF with all electrons, and includes those of its frozen cores, its overlapping spheres, its cutoff and its box, and that of PySCF's basis. The box's reached 3.5% in tests with Cs, at 3 eV. VASP's error is given as a percentage only where the all-electron repulsion is over 3 eV. A null is a run that didn't converge or finish, as VASP's may not where its spheres overlap far.", "values": [{"distance_Å": 1.0, "all_electrons_eV": 158.1, "VASP_eV": {"Zn and W at 400 eV": 104.3, "Zn and W_sv at 400 eV": 168.7, "Zn_sv_GW and W_sv_GW at 900 eV": 188.7}, "error_in_%": {"Zn and W at 400 eV": -34.0, "Zn and W_sv at 400 eV": 6.7, "Zn_sv_GW and W_sv_GW at 900 eV": 19.4}}, {"distance_Å": 1.1, "all_electrons_eV": 98.45, "VASP_eV": {"Zn and W at 400 eV": 68.43, "Zn and W_sv at 400 eV": 106.8, "Zn_sv_GW and W_sv_GW at 900 eV": 111.0}, "error_in_%": {"Zn and W at 400 eV": -30.5, "Zn and W_sv at 400 eV": 8.5, "Zn_sv_GW and W_sv_GW at 900 eV": 12.8}}, {"distance_Å": 1.2, "all_electrons_eV": 61.97, "VASP_eV": {"Zn and W at 400 eV": 45.12, "Zn and W_sv at 400 eV": 68.06, "Zn_sv_GW and W_sv_GW at 900 eV": 66.37}, "error_in_%": {"Zn and W at 400 eV": -27.2, "Zn and W_sv at 400 eV": 9.8, "Zn_sv_GW and W_sv_GW at 900 eV": 7.1}}, {"distance_Å": 1.3, "all_electrons_eV": 39.39, "VASP_eV": {"Zn and W at 400 eV": 29.89, "Zn and W_sv at 400 eV": 43.85, "Zn_sv_GW and W_sv_GW at 900 eV": 40.7}, "error_in_%": {"Zn and W at 400 eV": -24.1, "Zn and W_sv at 400 eV": 11.3, "Zn_sv_GW and W_sv_GW at 900 eV": 3.3}}, {"distance_Å": 1.4, "all_electrons_eV": 25.21, "VASP_eV": {"Zn and W at 400 eV": 19.95, "Zn and W_sv at 400 eV": 28.44, "Zn_sv_GW and W_sv_GW at 900 eV": 25.59}, "error_in_%": {"Zn and W at 400 eV": -20.9, "Zn and W_sv at 400 eV": 12.8, "Zn_sv_GW and W_sv_GW at 900 eV": 1.5}}, {"distance_Å": 1.5, "all_electrons_eV": 16.13, "VASP_eV": {"Zn and W at 400 eV": 13.33, "Zn and W_sv at 400 eV": 18.35, "Zn_sv_GW and W_sv_GW at 900 eV": 16.3}, "error_in_%": {"Zn and W at 400 eV": -17.4, "Zn and W_sv at 400 eV": 13.7, "Zn_sv_GW and W_sv_GW at 900 eV": 1.0}}, {"distance_Å": 1.6, "all_electrons_eV": 10.19, "VASP_eV": {"Zn and W at 400 eV": 8.738, "Zn and W_sv at 400 eV": 11.58, "Zn_sv_GW and W_sv_GW at 900 eV": 10.3}, "error_in_%": {"Zn and W at 400 eV": -14.3, "Zn and W_sv at 400 eV": 13.6, "Zn_sv_GW and W_sv_GW at 900 eV": 1.0}}, {"distance_Å": 1.8, "all_electrons_eV": 3.599, "VASP_eV": {"Zn and W at 400 eV": 3.237, "Zn and W_sv at 400 eV": 4.006, "Zn_sv_GW and W_sv_GW at 900 eV": 3.627}, "error_in_%": {"Zn and W at 400 eV": -10.1, "Zn and W_sv at 400 eV": 11.3, "Zn_sv_GW and W_sv_GW at 900 eV": 0.8}}, {"distance_Å": 2.0, "all_electrons_eV": 0.708, "VASP_eV": {"Zn and W at 400 eV": 0.634, "Zn and W_sv at 400 eV": 0.805, "Zn_sv_GW and W_sv_GW at 900 eV": 0.713}}, {"distance_Å": 2.2, "all_electrons_eV": -0.456, "VASP_eV": {"Zn and W at 400 eV": -0.47, "Zn and W_sv at 400 eV": -0.419, "Zn_sv_GW and W_sv_GW at 900 eV": -0.453}}, {"distance_Å": 2.4, "all_electrons_eV": -0.83, "VASP_eV": {"Zn and W at 400 eV": -0.834, "Zn and W_sv at 400 eV": -0.809, "Zn_sv_GW and W_sv_GW at 900 eV": -0.824}}]}, "notes_on_the_results": {"doubts": ["At 1.6 Å a coupled-cluster amplitude is over 0.25, so one determinant describes the pair poorly, and MP2 and CCSD(T) are less sure there."]}, "run_times": ["a free atom's levels in PySCF, in r²SCAN and then Hartree–Fock, to choose its frozen core, 2 runs (1 atoms): 3 to 18 s each on 16 vCPUs (AMD EPYC).", "all-electron runs of a free atom in PySCF: a search of its configurations in r²SCAN, and then LDA, PBE0, ωB97M-V, Hartree–Fock, MP2 and CCSD(T), 2 runs (1 atoms): 11 to 366 s each on 16 vCPUs (AMD EPYC, Intel Xeon).", "all-electron runs of the pair at each distance in PySCF: a search of its configurations in r²SCAN, and then LDA, PBE0, ωB97M-V, Hartree–Fock, MP2 and CCSD(T) (2 atoms): 9,001 s on 32 vCPUs (AMD EPYC).", "a search of the pair's configurations, in all-electron Hartree–Fock in PySCF (2 atoms): 4,197 s on 16 vCPUs (AMD EPYC).", "all-electron runs of a free atom in PySCF, from each high-spin filling of its s and d orbitals: r²SCAN, LDA, PBE0, ωB97M-V, Hartree–Fock, MP2 and CCSD(T) (1 atoms): 236 s on 16 vCPUs (Intel Xeon).", "all-electron r²SCAN single points without spin in PySCF, of the pair and its atoms (2 atoms): 298 s on 16 vCPUs (Intel Xeon)."]}